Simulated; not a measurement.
{"formula": "VCr2Ru5", "space_group": "Fmm2", "property": "Bader charges", "method": {"name": "r²SCAN, with Bader's analysis of the density", "program": "our DFT code", "known_error": "In our tests on over 100 crystals, our DFT code's and VASP's mean charges of an element differed by 0.01 e in the median, and by about 0.3 e at most, in perchlorates, where our DFT code's match a calculation with all the electrons."}, "notes": ["Sites are numbered by element in the order of the structure's list, and are given only where an element's atoms differ by 0.05 e or more.", "A Bader charge is not an oxidation state: in a salt it's usually smaller, and in an alloy it also counts how the atoms share the space.", "Our own script averages the atoms' charges, and gives any maximum of the density on a bond between two like atoms of a non-metal or metalloid to those atoms.", "Electrons between the atoms, as in an electride, count as an atom's unless the density has a maximum there.", "The remaining notes are on the crystal's structure and ground state.", "r²SCAN puts the magnetic metals Cr, Fe and Co too low in energy beside many of their compounds, so one that has been made can seem unstable, most of all where that element is among its competing phases.", "r²SCAN can give a metal moments that are too large, or that the real one lacks, and can choose the wrong order."], "values": {"mean_charges_e": {"V": 1.11, "Cr": 0.75, "Ru": -0.52}, "charges_of_unlike_sites_e": {"Ru1": -0.36, "Ru2": -0.55, "Ru3": -0.57}, "mean_basin_volumes_Å3": {"V": 9.4, "Cr": 10.0, "Ru": 15.4}}, "structure": {"cell": {"a": 5.424, "b": 8.557, "c": 9.191}, "sites": [["V", "4a", 0, 0, 0], ["Cr", "8c", 0, 0.2441, 0.32], ["Ru", "4a", 0, 0, 0.4909], ["Ru", "8b", 0.25, 0.25, 0.0688], ["Ru", "8d", 0.2458, 0, 0.749]], "relaxed_in": "r²SCAN", "starting_structure": "a calculated one from the Alexandria database"}, "ground_state": {"method": "r²SCAN", "program": "our DFT code", "energy_above_hull_meV_per_atom": 86, "magnetic_order": "antiferromagnetic"}, "run_times": {"this_property": ["Our DFT code, r²SCAN single point with Bader charges (8 atoms, 864 k-points, spin-polarised): 57 s on 16 vCPUs (AMD EPYC)."]}}